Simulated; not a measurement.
{"formula": "Mn3Fe2Sb(PO4)6", "space_group": "P1", "property": "altermagnetism and spin splitting", "method": {"name": "r²SCAN+U (U = 1.7 eV on Mn and 2.5 eV on Fe)", "program": "dft", "known_error": "Its classing of a given order agreed with a second analysis for all 137 antiferromagnets in our tests, so it is as sure as the calculated order and structure."}, "notes": ["The values leave out spin–orbit coupling.", "The remaining notes are on the crystal's structure and ground state.", "In our tests on oxides, the gap in r²SCAN with a U missed measured ones by 0.5 eV on average, and was about as often too wide as too narrow.", "r²SCAN+U can choose the wrong magnetic order, or give one to a crystal that really has none.", "With a U, an order of the d orbitals can distort a crystal far more than it really does."], "caution": "The crystal's structure or ground state is in some doubt; see the notes after the results.", "structure": {"cell": {"a": 8.243, "b": 8.51, "c": 8.594, "alpha": 60.61, "beta": 62.02, "gamma": 89.56}, "sites": [["Mn", "1a", 0, 0, 0], ["Mn", "1a", 0.1379, 0.7037, 0.5827], ["Mn", "1a", 0.5041, 0.5031, 0.9949], ["Fe", "1a", 0.0869, 0.3666, 0.266], ["Fe", "1a", 0.5713, 0.8548, 0.288], ["Sb", "1a", 0.6416, 0.2135, 0.5718], ["P", "1a", 0.3037, 0.3996, 0.5004], ["P", "1a", 0.3205, 0.8136, 0.7828], ["P", "1a", 0.3272, 0.1088, 0.0728], ["P", "1a", 0.8146, 0.6055, 0.4992], ["P", "1a", 0.821, 0.31, 0.0821], ["P", "1a", 0.8207, 0.8901, 0.794], ["O", "1a", 0.0003, 0.8546, 0.6672], ["O", "1a", 0.0065, 0.6667, 0.4668], ["O", "1a", 0.1385, 0.0341, 0.1085], ["O", "1a", 0.1438, 0.2482, 0.7143], ["O", "1a", 0.1468, 0.8605, 0.898], ["O", "1a", 0.2801, 0.413, 0.3283], ["O", "1a", 0.3104, 0.2804, 0.0921], ["O", "1a", 0.3161, 0.6247, 0.9545], ["O", "1a", 0.3319, 0.5959, 0.4674], ["O", "1a", 0.3337, 0.794, 0.6091], ["O", "1a", 0.3716, 0.9624, 0.2292], ["O", "1a", 0.4976, 0.1712, 0.8487], ["O", "1a", 0.5048, 0.367, 0.4572], ["O", "1a", 0.509, 0.9723, 0.6554], ["O", "1a", 0.6326, 0.3508, 0.1122], ["O", "1a", 0.6368, 0.7404, 0.9117], ["O", "1a", 0.644, 0.5353, 0.7128], ["O", "1a", 0.7851, 0.755, 0.3279], ["O", "1a", 0.8043, 0.1151, 0.1132], ["O", "1a", 0.8134, 0.9185, 0.9609], ["O", "1a", 0.8312, 0.0884, 0.6186], ["O", "1a", 0.8346, 0.2824, 0.2751], ["O", "1a", 0.8378, 0.4351, 0.4643], ["O", "1a", 0.9993, 0.4626, 0.8892]], "relaxed_in": "r²SCAN+U (U = 1.7 eV on Mn and 2.5 eV on Fe)", "starting_structure": "a calculated one from the Materials Project"}, "values": {"is_altermagnet": false, "largest_spin_moment_within_a_sphere_μB": 3.46}, "ground_state": {"method": "r²SCAN+U", "program": "dft", "energy_above_hull_meV_per_atom": 67, "magnetic_order": "antiferromagnetic"}, "notes_on_the_results": {"notes": ["In the calculated order, spins are parallel out to 3.04 Å, and opposed in all of the Mn2–Mn3 pairs at 4.43 Å and in all of the Fe1–Mn2 pairs at 4.90 Å. An element's sites are numbered as they come in the structure. The real crystal's pattern can be another.", "It isn't an altermagnet, since a translation takes one spin's atoms to the other's, which makes the two spins' bands the same at every k-point. None of the orders that were searched is one.", "The remaining notes are on the crystal's structure and ground state.", "The crystal's relaxation began in space group R3 with 36 atoms in the primitive cell, and didn't keep that symmetry."]}}